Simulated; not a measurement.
{"formula": "Mn3Sn", "space_group": "Pmmn", "property": "Mössbauer parameters", "of": {"nucleus": "119Sn"}, "method": {"name": "r²SCAN", "program": "dft", "known_error": "In our tests its isomer shifts missed 27 measured ones by 0.12 mm/s on average, and its splittings were typically a quarter off, and too large for tin(II)."}, "notes": ["The parameters are for atoms at rest. Velocities are for the γ ray of 23.87 keV. The splitting has the sign of eQVzz, for the excited level's tabulated quadrupole moment Q of −132 mb (Stone, IAEA, INDC(NDS)-0833, 2021).", "The hyperfine field rests on the calculated magnetic order, leaves out its orbital and dipolar parts, and isn't given as a value. At Sb in Pd₂MnSb it was 15% too large (Phys. Rev. C 13, OSTI 7362589).", "The isomer shift is against CaSnO₃ or SnO₂, from the density at the nucleus by a straight line that is fitted to the measured shifts of 27 sites. How well it ranks similar crystals hasn't been tested.", "Spin–orbit coupling is left out, which can move the gradients at and beside Sn. In our tests it moved some heavy elements' by next to nothing, and Bi's in Bi₂Se₃ by over half.", "The gradients are those of the magnetic state, whose order, uneven filling of the orbitals or slight distortion can give a site a gradient or an asymmetry that the structure's symmetry forbids.", "The remaining notes are on the crystal's structure and ground state.", "r²SCAN can give a metal moments that are too large, or that the real one lacks, and can choose the wrong order.", "r²SCAN's large moments on Mn made several metals' volumes over 5% too large in our tests."], "caution": "The crystal's structure or ground state is in some doubt; see the notes after the results.", "structure": {"origin_choice": 2, "cell": {"a": 4.68, "b": 5.731, "c": 4.84}, "sites": [["Mn", "2a", 0.25, 0.25, 0.1975], ["Mn", "4e", 0.25, 0.0012, 0.6795], ["Sn", "2b", 0.25, 0.75, 0.1831]], "relaxed_in": "r²SCAN", "starting_structure": "a guess, made by putting other elements into another crystal's structure, and relaxing or resizing it with learned potentials"}, "values": {"sites": {"Sn": {"isomer_shift_mm_per_s": 1.49, "quadrupole_splitting_mm_per_s": 0.3, "Vzz_1e21_V_per_m2": -3.63, "asymmetry": 0.17, "Vzz_axis": "along b (towards a neighbouring Mn)", "contact_hyperfine_field_T": null}}}, "ground_state": {"method": "r²SCAN", "program": "dft", "energy_above_hull_meV_per_atom": 12, "magnetic_order": "ferrimagnetic", "kind_of_order_is_decided_in_this_method": false}, "notes_on_the_results": {"notes": ["At Sn the calculation gives a contact hyperfine field of −45.5 T, counted as positive along the crystal's net spin moment.", "By Löwdin's projections, Sn's valence shell holds 1.51 s and 3.70 p electrons, of which the p orbital along the axis of Vzz holds 1.25 electrons, and the two across it 1.23 each on average. These counts move charge from anions to cations, so they compare only between sites with like neighbours, and to about 0.03 electron. In our tests an imbalance of under 0.2 electron followed the gradient poorly. In a few test crystals an s electron was worth about +3.6 mm/s of shift, and a p electron −0.4.", "The remaining notes are on the crystal's structure and ground state.", "The crystal lies 12 meV per atom above another structure of this formula, one built by analogy with a form of Ni₃Sn, in space group Pm-3m.", "The magnetic order is undecided, since the lowest states are too close to rank with confidence."]}, "run_times": {"this_property": ["r²SCAN single point with electric field gradients, 2 runs (8 atoms, spin-polarised): 52 s (1,440 k-points) and 1.8 min (2,880 k-points) on 16 vCPUs (AMD EPYC).", "r²SCAN single point (8 atoms, 768 k-points, spin-polarised): 44 s on 16 vCPUs (AMD EPYC).", "Together these used 55 vCPU-minutes."]}}